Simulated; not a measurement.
{"formula": "Sr3CoO5", "space_group": "I4/mcm", "property": "band gap", "method": {"name": "HSE06, without phonons or spin–orbit coupling", "program": "dft", "known_error": "In our tests on 44 magnetic insulators of 3d metals, HSE06 missed the measured gap, mostly an edge of absorption, by 0.7 eV on average, and was usually too wide."}, "notes": ["Whether the gap is direct is judged in the zone of the magnetic cell, which is twice as large as the crystal's primitive cell and folds its bands.", "The remaining notes are on the crystal's structure and ground state.", "r²SCAN+U can choose the wrong magnetic order, or give one to a crystal that really has none."], "structure": {"cell": {"a": 6.858, "c": 11.219}, "sites": [["Sr", "4a", 0, 0, 0.25], ["Sr", "8h", 0.1745, 0.6745, 0], ["Co", "4b", 0, 0.5, 0.25], ["O", "4c", 0, 0, 0], ["O", "16l", 0.1441, 0.6441, 0.3486]], "relaxed_in": "r²SCAN+U (U = 2.3 eV on Co)", "starting_structure": "a guess, made by putting other elements into a known structure and scaling its cell"}, "values": {"band_gap_eV": 2.06, "gap_type": "indirect, but nearly direct", "least_direct_gap_eV": 2.08, "sizes_of_the_largest_moments_within_atomic_spheres_μB": {"Co": 3.04, "O": 0.37}}, "ground_state": {"method": "r²SCAN+U", "program": "dft", "energy_above_hull_meV_per_atom": 19, "band_gap_eV": 0.96, "magnetic_order": "antiferromagnetic"}, "run_times": {"this_property": ["HSE06 single point with band energies (36 atoms, 18 k-points, bands at 5 k-points, spin-polarised): 58 s on 32 vCPUs (AMD EPYC)."]}}